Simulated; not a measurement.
{"formula": "Ba2PdPt4Sb3", "space_group": "P-4m2", "property": "electric field gradients and quadrupole couplings", "method": {"name": "r²SCAN", "program": "our DFT code", "known_error": "These runs use's own PAW data, which differ from the ground state's."}, "notes": ["The gradients are for atoms at rest. Vzz is the tensor's principal value of largest size. A coupling is the size of eQVzz/h, for the isotope's tabulated quadrupole moment Q (Stone, IAEA, INDC(NDS)-0833, 2021). A site's number counts its element's sites in the structure's order.", "Spin–orbit coupling is left out, which can move the gradients at and beside Pt and Sb. In our tests it moved some heavy elements' by next to nothing, and Bi's in Bi₂Se₃ by over half."], "caution": "Some of these results are doubtful; see the notes after them.", "values": {"sites": {"Ba": {"Vzz_1e21_V_per_m2": -0.82, "asymmetry": 0.75, "isotope": "137Ba", "quadrupole_coupling_size_MHz": 4.7, "highest_NQR_line_MHz": 2.57}, "Pd": {"Vzz_1e21_V_per_m2": 2.3, "asymmetry": 0.0, "isotope": "105Pd", "quadrupole_coupling_size_MHz": 36.7, "highest_NQR_line_MHz": 11.0}, "Pt1": {"Vzz_1e21_V_per_m2": 5.02, "asymmetry": 0.0, "Vzz_axis": "along c"}, "Pt2": {"Vzz_1e21_V_per_m2": 5.6, "asymmetry": 0.0, "Vzz_axis": "along c"}, "Pt3": {"Vzz_1e21_V_per_m2": 9.93, "asymmetry": 0.58, "Vzz_axis": "at right angles to c"}, "Sb1": {"Vzz_1e21_V_per_m2": -6.11, "asymmetry": 0.0, "isotope": "121Sb", "quadrupole_coupling_size_MHz": 80.2, "highest_NQR_line_MHz": 24.1}, "Sb2": {"Vzz_1e21_V_per_m2": -1.51, "asymmetry": 0.65, "isotope": "121Sb", "quadrupole_coupling_size_MHz": 19.8, "highest_NQR_line_MHz": 5.56}}}, "structure": {"cell": {"a": 4.717, "c": 10.539}, "sites": [["Ba", "2g", 0, 0.5, 0.2429], ["Pd", "1a", 0, 0, 0], ["Pt", "1c", 0.5, 0.5, 0.5], ["Pt", "1d", 0, 0, 0.5], ["Pt", "2g", 0, 0.5, 0.8757], ["Sb", "1b", 0.5, 0.5, 0], ["Sb", "2g", 0, 0.5, 0.625]], "relaxed_in": "r²SCAN", "starting_structure": "a calculated one from the Alexandria database"}, "ground_state": {"method": "r²SCAN", "program": "our DFT code", "energy_above_hull_meV_per_atom": 32, "magnetic_order": "none"}, "notes_on_the_results": {"notes": ["By Löwdin's projections in our DFT code, Pt1's d orbitals hold 9.14 electrons, and dxy + dx²−y² − (dxz + dyz)/2 − dz² is −0.02, with z along the axis of Vzz; Pt2's d orbitals hold 9.14 electrons, and dxy + dx²−y² − (dxz + dyz)/2 − dz² is +0.01, with z along the axis of Vzz; Pt3's d orbitals hold 9.11 electrons, and dxy + dx²−y² − (dxz + dyz)/2 − dz² is −0.09, with z along the axis of Vzz. These counts move charge from anions to cations, so they compare only between sites with like neighbours, and to about 0.03 electron. A positive imbalance makes Vzz more positive, but uneven p orbitals, which aren't counted, often outweigh it.", "The gradient at Pd, Pt1, Pt2 and Pt3 is what is left of large parts that cancel. In our repeats of gradients over 0.3 × 10²¹ V/m² that passed our other checks, our DFT code's and VASP's sizes differed by over a quarter at 3 of 36 sites of Pd.", "At Ba, Pd, Sb1 and Sb2, a coarser mesh of k-points may change the gradient by up to a quarter, or by 0.04 × 10²¹ V/m² where it is small.", "We haven't compared a gradient at Pt1, Pt2 and Pt3 with measurement, so the known error doesn't cover it."]}, "run_times": {"this_property": ["Our DFT code, r²SCAN single point with electric field gradients (10 atoms, 1,690 k-points): 3.4 min on 4 vCPUs (Intel Xeon).", "Our DFT code, r²SCAN single point with electric field gradients on a coarser k-mesh as a check (10 atoms, 768 k-points): 75 s on 4 vCPUs (Intel Xeon).", "Our DFT code, r²SCAN single point (10 atoms, 384 k-points): 47 s on 4 vCPUs (AMD EPYC).", "Together these used 22 vCPU-minutes."]}}